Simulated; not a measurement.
{"formula": "PdC10N2H10Cl4", "space_group": "C2/m", "property": "electric field gradients and quadrupole couplings", "method": {"name": "r²SCAN+rVV10", "program": "dft", "known_error": "In our tests on 74 crystals, 83 quadrupole couplings of various elements lay typically 10% from the measured ones, and within 25% four times in five, though small ones can be far off."}, "notes": ["The gradients are for atoms at rest. Vzz is the tensor's principal value of largest size. A coupling is the size of eQVzz/h, for the isotope's tabulated quadrupole moment Q (Stone, IAEA, INDC(NDS)-0833, 2021). A site's number counts its element's sites in the structure's order.", "Our tests had no ²H, and no ¹⁴N in a molecule. Where water or a CH₃, NH₃ or NH₄ group turns, a measured coupling is an average, and can be far smaller."], "caution": "The crystal's structure or ground state is in some doubt; see the notes after the results.", "structure": {"cell": {"a": 10.042, "b": 11.738, "c": 6.743, "beta": 130.19}, "sites": [["N", "4i", 0.2841, 0, 0.8389], ["H", "4i", 0.2175, 0, 0.6418], ["H", "8j", 0.0541, 0.3156, 0.6834], ["H", "8j", 0.2088, 0.3243, 0.1544], ["Pd", "2a", 0, 0, 0], ["C", "4i", 0.4553, 0, 0.3604], ["C", "8j", 0.0884, 0.3979, 0.7764], ["C", "8j", 0.1746, 0.3999, 0.0382], ["Cl", "8j", 0.1105, 0.1393, 0.3133]], "relaxed_in": "r²SCAN+rVV10", "starting_structure": "a measured one from the Crystallography Open Database"}, "values": {"sites": {"N": {"Vzz_1e21_V_per_m2": 1.71, "asymmetry": 0.13, "isotope": "14N", "quadrupole_coupling_size_MHz": 0.845, "highest_NQR_line_MHz": 0.661}, "H1": {"Vzz_1e21_V_per_m2": 2.78, "asymmetry": 0.1, "isotope": "2H", "quadrupole_coupling_size_MHz": 0.192, "highest_NQR_line_MHz": 0.149}, "H2": {"Vzz_1e21_V_per_m2": 2.85, "asymmetry": 0.08, "isotope": "2H", "quadrupole_coupling_size_MHz": 0.197, "highest_NQR_line_MHz": 0.152}, "H3": {"Vzz_1e21_V_per_m2": 2.71, "asymmetry": 0.07, "isotope": "2H", "quadrupole_coupling_size_MHz": 0.188, "highest_NQR_line_MHz": 0.144}, "Pd": {"Vzz_1e21_V_per_m2": null}, "C1": {"Vzz_1e21_V_per_m2": 3.54, "asymmetry": 0.31}, "C2": {"Vzz_1e21_V_per_m2": 3.22, "asymmetry": 0.23}, "C3": {"Vzz_1e21_V_per_m2": -3.48, "asymmetry": 0.77}, "Cl": {"Vzz_1e21_V_per_m2": 17.0, "asymmetry": 0.06, "Vzz_axis": "towards a neighbouring Pd", "isotope": "35Cl", "quadrupole_coupling_size_MHz": 33.6, "highest_NQR_line_MHz": 16.8}}}, "ground_state": {"method": "r²SCAN+rVV10", "program": "dft", "energy_above_hull_meV_per_atom": 180, "magnetic_order": "none"}, "notes_on_the_results": {"notes": ["In 10²¹ V/m², Vzz comes out as −17.6 (asymmetry 0.00) at Pd. That isn't given as a value, since it's what is left of large parts that cancel, on which our codes have disagreed.", "Among the atoms of Cl, Vzz lies along 2 different directions.", "By Löwdin's projections, Cl's p orbital along the axis of Vzz holds 1.65 electrons, and the two across it 1.95 each on average. These counts move charge from anions to cations, so they compare only between sites with like neighbours, and to about 0.03 electron. In our tests such counts followed large changes of a gradient, but not always those of about 10%.", "The remaining notes are on the crystal's structure and ground state.", "In our tests on crystals of molecules, so narrow a gap in r²SCAN+rVV10 was typically 25 to 40% narrower than HSE06's."]}, "run_times": {"this_property": ["r²SCAN+rVV10 single point with electric field gradients (27 atoms, 150 k-points): 24 s on 16 vCPUs (Intel Xeon).", "r²SCAN+rVV10 single point (27 atoms, 150 k-points): 38 s on 16 vCPUs (Intel Xeon).", "Together these used 17 vCPU-minutes."]}}